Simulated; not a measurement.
{"step": "Ir(C2H4)2(acac)* + H* → Ir(C2H4)2* + Hacac*", "covered_by": "H*, 10 in the cell, or 5.5 a nm²", "abbreviations": {"Hacac": "acetylacetone (enol), C5H8O2", "acac": "acetylacetonate, C5H7O2"}, "face": "Ir(211)", "about": "Part of a network of reactions for the thermal atomic layer deposition of Ir on itself. The slab was cut from the crystal at rev-vdW-DF2's lattice (a = 3.859 Å), and is 8.5 Å thick, with its lowest 50% of atoms held. It has (111) terraces three atoms wide, between (100) steps. In rev-vdW-DF2's tests of this slab with Cl, CO and an adatom, a finer k-mesh than the energies' moved an energy of adsorption by up to 0.008 eV (0.4%), a wider cell (where the site was the same) by 0.009 eV (0.5%), and more held layers by 0.02 eV (1.2%), where the percentages are of those energies' mean size.", "method": "Plane-wave PAW DFT in our DFT code. rev-vdW-DF2 made the structures and vibrations, from starts that learned potentials proposed, and r²SCAN+rVV10, optB88-vdW and RPBE are single points on those structures. optB88-vdW is close kin to rev-vdW-DF2, so their agreement shows little. RPBE has no dispersion, so it binds large fragments too weakly, to the slab and to each other. A star marks what is adsorbed. Energies are electronic, with no zero-point energy unless they say so. PET-MAD ran with D3 dispersion. The slab is Ir120, with its lowest 60 atoms held, in a cell of 1.82 nm² by 27.5 Å, with a dipole correction. Its k-mesh is 2×2 shifted for structures and 2×2 shifted for energies, which are extrapolated from a Gaussian smearing of 0.2 eV. Each energy had a search for lower electronic states. rev-vdW-DF2's also tested for a magnet, and the other methods have spin only where it found one. In a bond or a structure the slab's atoms are marked (s) and the layer's (l), and z is from the slab's highest atom under the layer alone. Atoms count as bonded within 1.22 times the sum of their covalent radii plus 0.1 Å, and hollows of different stacking aren't told apart. Wavenumbers are with the slab held still, so by the reduced mass the stretch of a bond to one of its atoms is too low, by up to about half where that atom is much the lighter. The layer is held still too, so the stretch of a heavy atom's bond to one of its light atoms can be several times too low. The layer's copies are spectators, and whatever the equation names is added to them. Every structure has that same count, which stay whole on the slab but are arranged anew, and its energy is taken against the layer alone, as its own search arranged it, which needn't be the lowest way. What is added can squeeze the spectators into the rest of a small cell, which can cost more than on a wide face at this coverage. Only a metal atom that is added, bare or in a complex, may bond to spectators, and not if one of its ligands is their like. Any other bond to one counts as another species, and so as another step. Whether such a layer would form, or last at a process's temperature, isn't tested here. Each reactant and product is at its lowest found, in a cell of its own with the whole layer. But Ir(C2H4)2(acac)* was sought by landing the free molecule, so a lower form may lie behind a barrier. A path may pass through such a form, and the values still count from the given one.", "the_layer_alone_in_rev-vdW-DF2": {"copies_by_their_bonds": {"H to 2 Ir": 10}}, "search": "The learned potential PET-MAD began 64 scans, tried tops in 96 further arrangements of the spectators, and refined the lowest. DFT tried 3 of its lowest paths, and a lower one may exist. Moves between sites, of the spectators too, are taken to be faster than the step.", "known_errors": ["Against 15 barriers of small molecules on Ru, Rh, Ir and NiAl, derived from measurements (three are those of functionals that match molecular beams, one of them RPBE), the mean absolute error was 0.41 eV (46% of the mean size) in rev-vdW-DF2, 0.50 (55%) in r²SCAN+rVV10, 0.35 (39%) in optB88-vdW and 0.16 (18%) in RPBE. On average rev-vdW-DF2 put the 7 from the gas 0.56 eV (77%) too low, the 5 splittings on the surface 0.29 eV (31%) too low and the 3 recombinations 0.28 eV (22%) too high. In rev-vdW-DF2, 29 differences between them of over 0.2 eV (0.87 on average) were 58% off, and 86% had the right sign. So rev-vdW-DF2 missed our pass mark (0.2 eV and 25%, with differences under 50% off and 85% right in sign). RPBE met it. Trends between faces are barely tested. No measured case had a halogen, a precursor or a large ligand, or was on Mo or a silicide.", "In all 26 whole reactions that were checked against tabulated enthalpies (of metal halides, carbonyls and RuO₄), all four methods put the way from the gaseous precursor to the film too far uphill, by a mean 1.6 to 1.9 eV a molecule (47% to 57% of the mean size). Their spread doesn't show this error, and how it's shared among the steps is unknown.", "That check is of clean faces. Among spectators only two values were checked, water's binding among O on Ru and CO's barrier to burning among O on Rh (with 0.44 of a layer, against the measured 0.5), and the mean absolute error was 0.18 eV (20% of the mean size) in rev-vdW-DF2, 0.33 (37%) in r²SCAN+rVV10, 0.18 (21%) in optB88-vdW and 0.27 (30%) in RPBE. These are too few for a pass.", "A lower arrangement may exist. A fragment that is no step's reactant has seldom had such a start.", "Of 161 random states and tops on covered faces, a search twice as long from another seed found one lower by over 0.1 eV for 29 (18%), by 1.12 eV at most, and only a higher one for 25. It found one for 1 of the 2 that had none.", "In 14 random cases with no spin in the narrower cells, VASP's r²SCAN+rVV10 gave the saddles' heights over their two ends within 0.008 eV of this program's on average (1.0% of their mean size), and 0.04 eV at worst."], "outcome": "The top is a saddle that was converged on DFT's forces, with a negative curvature along its mode. DFT relaxations from its two sides gave the structures before and after it. Those could stop at 0.05 eV/Å, so either may be a shelf and no true minimum. It's the highest point of a path of several stages, not all of which DFT followed.", "top_above_the_reactants_eV": {"covered": {"rev-vdW-DF2": 0.8, "r²SCAN+rVV10": 0.94, "optB88-vdW": 0.83, "RPBE": 0.86, "range": "0.14 eV, 16% of their mean size (0.14 eV without RPBE)"}, "clean": {"r²SCAN+rVV10": 0.89, "optB88-vdW": 0.75, "RPBE": 0.65}}, "rates": {"about": "By transition-state theory, at kT/h over the highest in free energy of the top and the two sides, with no tunnelling, diffusion or count of equivalent paths. Where two fragments meet, a constant is per site, and is to be multiplied by both coverages. The adsorbate's atoms vibrate harmonically on a rigid slab, with imaginary modes and those under 50 cm⁻¹ raised to that, which understates the entropy of what is loosely bound. They leave out the layer's own vibrations and the entropy of its arrangements. The products apart have no energy here, so no rise to them is counted.", "°C": [200, 300, 400], "forward": {"rev-vdW-DF2_zero_point_change_to_the_top_eV": -0.09, "rev-vdW-DF2_prefactor_over_the_top_at_300_°C_per_s": "2.0e+13", "log10_rate_constant_per_s": {"rev-vdW-DF2": [5.7, 7.1, 8.1], "r²SCAN+rVV10": [4.2, 5.8, 7.0], "optB88-vdW": [5.3, 6.8, 7.8], "RPBE": [5.0, 6.5, 7.6], "range": [1.5, 1.3, 1.1], "range_without_RPBE": [1.5, 1.3, 1.1]}}}, "in_rev-vdW-DF2": {"apart": {"Ir(C2H4)2(acac)*": "Ir to 2 Ir; C to 1 Ir (×2); O to 1 Ir", "H*": "H to 2 Ir"}, "along_the_path": {"before": {"eV_against_the_top_on_the_structures_mesh": -0.56, "parting_Ir1–O27_Å": 2.24, "forming_O19–H28_Å": 2.67, "bonded": "Ir to 3 Ir; C to 1 Ir (×2); O to 1 Ir; H to 2 Ir"}, "top": {"eV_against_the_top_on_the_structures_mesh": 0.0, "parting_Ir1–O27_Å": 2.2, "forming_O19–H28_Å": 1.32, "bonded": "Ir to 3 Ir; C to 1 Ir (×2); O to 1 Ir; H to 1 Ir"}, "after": {"eV_against_the_top_on_the_structures_mesh": -0.43, "parting_Ir1–O27_Å": 2.21, "forming_O19–H28_Å": 1.0, "bonded": "Ir to 3 Ir; C to 1 Ir (×2); O to 1 Ir"}}, "at_the_top": {"bonds_to_the_slab_Å": {"Ir1–Ir(s)": [2.53, 2.63, 2.75], "C18–Ir(s)": [2.17], "O19–Ir(s)": [2.14], "C20–Ir(s)": [2.19], "H28–Ir(s)": [1.87]}, "own_bonds_Å": {"Ir1–C2": 2.19, "Ir1–C5": 2.17, "C2–C5": 1.43, "Ir1–C8": 2.19, "Ir1–C11": 2.19, "C8–C11": 1.41, "C14–C18": 1.51, "C18–O19": 1.39, "C18–C20": 1.47, "C20–C22": 1.47, "C22–C23": 1.51, "Ir1–O27": 2.2, "C22–O27": 1.26}, "bader_charge_e": 0.15, "bader_charges_e": {"Ir1": 0.47, "C2": -0.1, "C5": -0.09, "C8": -0.1, "C11": -0.09, "C14": 0.03, "C18": 0.46, "O19": -0.97, "C20": -0.13, "C22": 0.85, "C23": 0.01, "O27": -1.09}, "work_function_eV": {"the_layer_alone": 5.71, "with_it": 4.61}, "wavenumbers_cm-1": "1282i 53 64 71 76 87 94 103 118 133 138 154 177 181 197 214 222 238 251 325 339 357 369 391 404 451 464 509 544 584 633 717 723 776 802 808 864 891 895 897 936 943 962 964 969 976 980 989 1004 1017 1131 1155 1168 1181 1187 1211 1262 1335 1354 1387 1400 1409 1409 1415 1423 1424 1456 1472 1505 2922 2933 2960 2982 3002 3018 3020 3027 3033 3043 3044 3082 3096 3117 3133", "to_the_nearest_spectators_Å": ["H13–H(l) 2.52", "C20–H(l) 2.56", "H4–H(l) 3.14"], "structure_Å": "Ir1 0.00 0.00 1.83; C2 1.78 -0.87 2.76; H3 1.57 -1.86 3.16; H4 2.69 -0.82 2.15; C5 1.39 0.30 3.48; H6 1.95 1.22 3.31; H7 0.91 0.21 4.45; C8 -1.14 -0.92 3.46; H9 -1.44 -0.14 4.16; H10 -0.60 -1.76 3.89; C11 -1.86 -1.09 2.25; H12 -1.87 -2.05 1.74; H13 -2.70 -0.43 2.01; C14 2.55 4.68 2.41; H15 2.92 4.25 3.36; H16 2.12 5.67 2.60; H17 3.41 4.80 1.73; C18 1.53 3.73 1.82; O19 2.10 2.50 1.54; C20 0.13 3.88 2.22; H21 -0.04 4.84 2.71; C22 -1.02 3.01 2.49; C23 -2.27 3.77 2.91; H24 -3.16 3.19 2.63; H25 -2.26 3.90 4.00; H26 -2.31 4.76 2.44; O27 -1.15 1.76 2.49; H28 2.89 2.54 0.48; Ir(s) -1.01 -0.06 -0.72; Ir(s) 0.88 1.66 0.00; Ir(s) 1.40 -1.02 -0.01; Ir(s) 0.37 4.36 0.10; Ir(s) 3.10 2.16 -1.34; H(l) -5.00 -0.89 1.09; H(l) 0.73 5.97 0.87; H(l) 3.62 -3.17 0.28"}}, "notes": ["Some of the clean face's values are from a cell of another width.", "On the clean face, the reactants are still whole on both sides of the saddle, so it only changes how they're bound."], "doubts": ["Some of these results are doubtful; see the notes after them."], "notes_on_the_results": {"doubts": ["On PET-MAD 16 of 112 starts of Ir(C2H4)2(acac)* on the clean face broke up, so it may split as it lands. Its state is only the lowest that stayed whole.", "Past the top the new bond has formed, but the products are still joined. DFT didn't follow the rest of the way, so the barrier may be too low."]}, "run_times": ["a search for a fragment's layers with the learned potential PET-MAD (163 atoms): 3,599 s on 16 vCPUs (AMD EPYC).", "anneals by molecular dynamics, and relaxations with a learned potential, and not DFT (130 atoms): 64 s on one shared H100.", "relaxations with a learned potential, and not DFT (130 atoms): 1 s on one shared H100.", "rev-vdW-DF2 relaxation of a slab in our DFT code, 4 runs (130 atoms): 131 to 173 s each on 16 vCPUs (AMD EPYC).", "rev-vdW-DF2 single point on a slab in our DFT code, with a search for lower electronic states, 4 runs (130 to 158 atoms): 123 to 1,079 s each on 16 vCPUs (AMD EPYC, Intel Xeon).", "a search for a fragment's poses with the learned potential PET-MAD (147 atoms): 2,318 s on 16 vCPUs (AMD EPYC).", "a search for a step's saddles with the learned potential PET-MAD, 2 runs (148 to 158 atoms): 7,477 to 8,408 s each on 16 vCPUs (AMD EPYC, Intel Xeon).", "a search for a fragment's poses among spectators with the learned potential PET-MAD (157 atoms): 2,726 s on 16 vCPUs (Intel Xeon).", "rev-vdW-DF2 search for a saddle and its ends in our DFT code, with the learned potential PET-MAD choosing the steps (158 atoms): 4,772 s on 16 vCPUs (AMD EPYC).", "r²SCAN+rVV10 single point on a slab in our DFT code, with a search for lower electronic states, 2 runs (130 to 158 atoms): 235 to 392 s each on 16 vCPUs (AMD EPYC).", "optB88-vdW single point on a slab in our DFT code, with a search for lower electronic states, 2 runs (130 to 158 atoms): 80 to 210 s each on 16 vCPUs (AMD EPYC, Intel Xeon).", "RPBE single point on a slab in our DFT code, with a search for lower electronic states, 2 runs (130 to 158 atoms): 65 to 78 s each on 16 vCPUs (AMD EPYC).", "rev-vdW-DF2 force constants of an adsorbate by finite differences in our DFT code, 5 runs (158 atoms): 1,580 to 1,832 s each on 16 vCPUs (AMD EPYC)."]}